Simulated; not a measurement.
{"formula": "PdBi", "space_group": "P6_3/mmc", "property": "pair of antisites", "of": {"defect": "Bi and Pd on each other's sites", "charge": 0}, "method": {"name": "r²SCAN supercell, relaxed in a fixed cell", "program": "dft", "known_error": "It wasn't checked against measurement; in our tests larger cells changed it by up to 0.52 eV, and may change it by more where the two atoms aren't neighbours or leave their sites."}, "notes": ["Two nearby atoms of unlike elements, from among Bi and Pd, were exchanged in a supercell of 48 atoms that repeats every 10.3 Å, and all atoms were relaxed in the fixed cell.", "The values leave out spin–orbit coupling."], "structure": {"cell": {"a": 4.265, "c": 5.747}, "sites": [["Pd", "2a", 0, 0, 0], ["Bi", "2c", "1/3", "2/3", 0.25]], "relaxed_in": "r²SCAN", "starting_structure": "a measured one from the Crystallography Open Database"}, "values": {"energy_to_exchange_two_nearby_atoms_eV": 2.69}, "ground_state": {"method": "r²SCAN", "program": "dft", "energy_above_hull_meV_per_atom": 0, "magnetic_order": "none"}, "notes_on_the_results": {"notes": ["The cheapest pair that stays exchanged is Bi–Pd (5.13 Å), whose exchange takes 2.69 eV.", "The mean distance to the atoms that were nearest to each site goes from 2.85 to 2.82 Å with Pd on Bi's site (6 Pd) and from 2.86 to 3.07 Å with Bi on Pd's site (2 Pd and 6 Bi, which end at 2.79 to 3.20 Å). The only distance that shortens by 0.4 Å or more, to under 3.6 Å, is Bi–Pd, from 3.78 to 3.00 Å.", "The final run's finer k-points raised the swap's energy by 0.52 eV, which is included. A learned potential (PET-OMat) gave DFT its first guesses, and found no other low minimum by pushing the atoms around this pair, leaving aside any in which it goes back. Also relaxed: Bi–Pd (4.96 Å), 0.06 eV higher. Bi–Pd (2.85 Å) doesn't count, since on relaxing one of the two atoms goes back to its own site. But the exchange of Bi–Pd (2.85 Å) then leaves another defect, with an atom of Pd 2.8 Å from the nearest Pd site. That takes only about 0.7 eV, on the relaxation's k-points and with no further check, so the crystal may disorder more easily than its swap suggests."]}, "run_times": {"this_property": ["The learned potential PET-OMat, relaxations of a supercell with an antisite pair, 2 runs (48 atoms): 35 s (2 defect positions) and 44 s (1 defect position) on 16 vCPUs.", "r²SCAN relaxation in a fixed cell, 4 runs (48 atoms, 3×3×3 k-mesh): from 82 s (4 steps) to 4.4 min (12 steps) on 16 vCPUs (AMD EPYC), summing to 11 min.", "r²SCAN single point, 8 runs (48 atoms): from 2.1 min (3×3×3 k-mesh, spin-polarised) to 3.4 min (128 k-points) on 16 vCPUs (AMD EPYC), summing to 21 min.", "r²SCAN single point, 2 runs (4 atoms): 8 s (324 k-points) and 18 s (1,536 k-points) on 4 vCPUs (AMD EPYC).", "Together these used 8.9 vCPU-hours.", "Its runs, timed or not, include those on the perfect crystal."]}}